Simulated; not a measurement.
{"material": "amorphous SiO₂/largely crystalline HfO₂ with an oxide layer of 50% Ge and 50% Tl", "family": "dipole layers between amorphous silica and largely crystalline hafnia", "design": {"dopant": "Tl", "codopant": "Ge", "share": 50}, "added_cations_1e14_per_cm2": {"Ge": 3.63, "Tl": 3.63}, "method": "Learned potentials made this structure. NEP89 quenched the two films, and PET-MAD relaxed them, and then, with every mass set to 25 u, melted the middle of the stack at 5000 K, held it at 3200 K for 4.5 ps, cooled it to 1400 K in 9 ps and then to 100 K, and relaxed it. r²SCAN at 500 eV (PAW, Γ point, dipole correction) then relaxed it for up to 12 steps, towards 0.12 eV/Å. Atoms tagged 0 stayed where the potentials put them, and those tagged 2 moved as one body. The undoped stacks' and crystalline oxides' values were calculated beforehand in the DFT code, with the same PAW files. A threshold shift is the vacuum step of a blank, which is the same stack with a layer of HfO₂, less this stack's.", "check_against_measurements": "This method missed its check: for six elements, differences between mean shifts were 0.32 V off, where 0.25 was allowed and predicting no change gives 0.44. That supports a large change's direction, and not its size. The other quantities are unchecked. No measured shift was compared for Ge. No measured shift was compared for Tl.", "limits": "There is no silicon channel, gate metal or fixed charge, and the layer was put at the interface by hand. The potentials have no explicit long-range electrostatics. PET-MAD's energies favour large dipoles more than r²SCAN's do, so it probably exaggerates differences between layers. The slab's free faces can set its gap. The melt's height is fixed by an assumed volume for each oxide, which the added thickness mostly repeats.", "note": "This is one small glass. Its step scatters from glass to glass by 0.6 to 1.2 V, depending on the layer, so only the mean of many is a prediction. A state's shares are as the DFT code divides it among the atoms, and another division would give other shares.", "zero_of_the_shifts": "The blank only adds HfO₂ to HfO₂, which should shift nothing, yet its vacuum step lies 0.26 ± 0.05 V from that of the stack with no layer, for an unknown cause. So the zero of these shifts is unsure by about that much, and those from the blank were mostly more negative than the measured ones.", "threshold_shift_of_all_cells_V": {"mean": -0.809, "standard_error": 0.084, "cells": 128, "mean_from_the_stack_with_no_layer": -0.544}, "r2SCAN": {"vacuum_step_hafnia_less_silica_eV": 0.933, "slab_gap_eV": 3.157, "highest_filled_state_shares": {"Si": 0.0, "O": 0.93, "Hf": 0.06, "Ge": 0.0, "Tl": 0.01}, "lowest_empty_state_shares": {"Si": 0.08, "O": 0.49, "Hf": 0.04, "Ge": 0.13, "Tl": 0.26}, "threshold_shift_V": -1.329, "largest_force_left_eV_per_angstrom": 0.1, "dopants": {"Ge": {"effective_coordination_number": 4.16, "oxygen_bond_angstrom": 1.787, "share_of_its_oxygens_on_Si": 0.38, "share_of_its_oxygens_on_Hf": 0.62}, "Tl": {"effective_coordination_number": 4.18, "oxygen_bond_angstrom": 2.676, "share_of_its_oxygens_on_Si": 0.56, "share_of_its_oxygens_on_Hf": 0.67}}, "Si_O_Si_bridges": 42, "oxygens_on_one_Si": 12, "O_O_bonds": 0}, "structure_from_the_learned_potentials": {"cell_angstrom": [10.5, 10.5, 30.0], "elements": "Si O O Si Si Si Si O O Si Si O Si O O O O O O Si O O Si O O O O Si O Si O Si O O O O O O Si O O O Si O Si O Si Si O Si O Si Si O O Si O O O O O O O Si O Si O O O O O O O O O O Hf O O O O O O Hf Hf O Hf Hf Hf Hf O Hf O O Hf Hf Hf O O O O O O Hf Hf O O O O O O O Hf O O Hf O O O O O Hf O Hf O O O O O O O Hf O Hf O Hf Hf O O O Hf O Hf Hf Ge Ge Ge O O Tl O Tl O O O Tl Ge Tl O O O O", "tags": "111001111100101010001101100110101000101010111000011100101001101101110101111211211211111112111211211121221121112122111221211122121221121121112211111111111111111111", "positions_angstrom": [[9.531, 1.747, 14.298], [4.224, 4.318, 10.699], [0.767, 7.217, 12.4], [3.596, 3.694, 6.576], [5.059, 10.08, 8.396], [6.333, 5.502, 13.596], [1.493, 0.719, 15.273], [9.478, 7.793, 14.125], [3.116, 0.456, 15.211], [0.124, 0.258, 11.141], [6.963, 6.134, 8.164], [6.933, 4.547, 8.454], [9.858, 8.049, 12.554], [4.485, 0.013, 5.186], [5.412, 4.183, 13.142], [4.47, 0.942, 7.7], [1.688, 0.593, 11.434], [0.477, 1.61, 7.843], [4.698, 9.013, 7.248], [1.615, 8.083, 7.035], [1.984, 5.904, 10.381], [10.149, 5.784, 9.311], [4.222, 6.594, 6.529], [7.845, 5.325, 14.079], [8.108, 3.596, 10.733], [10.227, 4.294, 7.185], [6.672, 10.283, 8.563], [4.484, 9.187, 11.221], [9.832, 1.644, 11.216], [5.058, 1.201, 6.183], [8.996, 2.841, 13.201], [3.952, 9.093, 5.784], [8.782, 0.316, 14.426], [4.401, 7.62, 5.248], [2.312, 8.982, 5.826], [0.42, 6.954, 6.963], [6.294, 6.402, 12.241], [8.428, 6.353, 7.461], [4.344, 3.148, 9.566], [5.656, 6.439, 7.271], [10.178, 10.29, 9.671], [4.059, 3.789, 8.124], [3.129, 1.313, 11.504], [3.407, 1.902, 10.023], [7.262, 3.263, 9.379], [4.502, 2.638, 5.732], [7.608, 0.792, 7.664], [0.862, 3.185, 7.66], [8.03, 2.126, 8.535], [7.006, 7.405, 11.178], [10.188, 9.6, 12.186], [0.758, 4.896, 10.086], [9.959, 5.845, 7.702], [2.048, 3.235, 6.56], [8.564, 7.639, 11.621], [10.395, 0.1, 8.097], [6.902, 6.926, 9.622], [1.39, 3.783, 9.087], [3.802, 5.15, 5.928], [4.26, 9.549, 9.672], [3.47, 8.026, 11.741], [8.996, 0.065, 7.235], [0.664, 1.514, 14.089], [4.016, 4.128, 12.288], [0.916, 9.347, 7.836], [9.367, 3.107, 11.644], [5.849, 2.585, 9.753], [3.083, 5.392, 12.817], [6.688, 1.162, 6.348], [0.072, 4.188, 11.39], [2.917, 7.122, 7.444], [6.052, 8.751, 11.38], [1.392, 1.166, 20.569], [9.262, 10.016, 17.582], [0.256, 6.555, 19.757], [6.692, 0.391, 24.814], [8.538, 1.077, 18.812], [9.956, 4.707, 18.078], [8.622, 6.167, 23.174], [8.893, 2.702, 20.138], [2.364, 7.342, 18.257], [9.886, 4.127, 22.433], [9.113, 7.869, 21.05], [9.347, 9.286, 15.751], [0.179, 3.456, 16.763], [4.974, 9.656, 16.432], [1.884, 1.888, 18.802], [5.14, 6.755, 20.046], [0.0, 2.535, 21.403], [5.22, 5.967, 23.684], [9.926, 7.555, 16.818], [5.512, 2.457, 21.916], [6.318, 8.469, 20.936], [3.533, 9.558, 23.642], [6.412, 8.605, 17.532], [10.19, 6.088, 21.745], [7.559, 7.745, 22.468], [3.815, 0.129, 20.829], [5.525, 6.077, 14.925], [6.745, 10.388, 18.464], [6.605, 4.968, 24.658], [7.3, 2.69, 18.002], [0.325, 7.668, 22.938], [5.452, 10.01, 23.624], [1.716, 5.518, 18.957], [4.044, 2.943, 20.4], [7.366, 2.834, 22.724], [5.94, 6.264, 21.843], [5.332, 6.821, 17.666], [3.286, 7.883, 21.045], [1.944, 2.63, 22.559], [1.501, 1.78, 16.498], [2.697, 0.702, 22.387], [6.018, 8.038, 23.794], [7.671, 5.382, 16.847], [9.626, 8.286, 19.001], [3.493, 5.498, 19.962], [6.338, 0.423, 22.007], [4.578, 4.254, 22.661], [8.549, 5.422, 20.628], [3.466, 6.699, 24.186], [2.827, 4.198, 21.649], [0.094, 4.963, 15.405], [9.084, 6.15, 15.529], [8.501, 9.424, 23.085], [9.845, 0.959, 22.529], [10.453, 1.928, 18.338], [8.857, 2.554, 24.764], [7.772, 7.706, 18.668], [1.793, 5.793, 22.152], [4.413, 1.445, 23.21], [8.23, 4.426, 19.094], [4.031, 1.735, 17.772], [8.135, 1.083, 23.645], [6.22, 1.801, 20.078], [10.155, 9.49, 21.84], [8.259, 4.21, 23.859], [9.103, 10.195, 20.124], [1.331, 3.761, 20.172], [6.131, 4.855, 19.368], [2.416, 7.826, 22.942], [1.411, 9.757, 22.69], [5.66, 10.205, 20.202], [5.349, 3.084, 18.749], [2.658, 8.702, 19.444], [2.343, 6.695, 11.866], [5.939, 5.588, 16.606], [4.165, 0.115, 11.972], [2.514, 10.235, 18.165], [2.239, 7.566, 15.781], [9.259, 2.453, 15.731], [6.722, 2.372, 15.599], [4.596, 8.704, 19.079], [0.967, 9.048, 19.962], [3.342, 2.621, 12.501], [6.08, 9.87, 14.143], [3.72, 0.212, 16.912], [3.183, 3.745, 15.37], [0.815, 9.779, 15.459], [2.017, 3.918, 17.697], [5.108, 4.085, 16.874], [7.449, 8.455, 15.844]]}, "structure_after_r2SCAN": {"cell_angstrom": [10.5, 10.5, 30.0], "elements": "Si O O Si Si Si Si O O Si Si O Si O O O O O O Si O O Si O O O O Si O Si O Si O O O O O O Si O O O Si O Si O Si Si O Si O Si Si O O Si O O O O O O O Si O Si O O O O O O O O O O Hf O O O O O O Hf Hf O Hf Hf Hf Hf O Hf O O Hf Hf Hf O O O O O O Hf Hf O O O O O O O Hf O O Hf O O O O O Hf O Hf O O O O O O O Hf O Hf O Hf Hf O O O Hf O Hf Hf Ge Ge Ge O O Tl O Tl O O O Tl Ge Tl O O O O", "tags": "111001111100101010001101100110101000101010111000011100101001101101110101111211211211111112111211211121221121112122111221211122121221121121112211111111111111111111", "positions_angstrom": [[9.21, 2.199, 14.326], [4.229, 4.389, 10.71], [0.618, 7.308, 12.463], [3.596, 3.694, 6.576], [5.059, 10.08, 8.396], [6.176, 5.77, 13.641], [1.156, 1.234, 15.31], [9.291, 8.092, 14.211], [2.771, 1.034, 15.199], [0.018, 0.39, 11.195], [6.963, 6.134, 8.164], [6.933, 4.547, 8.454], [9.732, 8.197, 12.647], [4.485, 0.013, 5.186], [5.288, 4.4, 13.241], [4.47, 0.942, 7.7], [1.55, 0.835, 11.493], [0.477, 1.61, 7.843], [4.698, 9.013, 7.248], [1.615, 8.083, 7.035], [1.904, 5.99, 10.383], [10.124, 5.773, 9.303], [4.222, 6.594, 6.529], [7.612, 5.624, 14.318], [8.105, 3.723, 10.643], [10.227, 4.294, 7.185], [6.672, 10.283, 8.563], [4.381, 9.249, 11.215], [9.598, 1.691, 11.333], [5.058, 1.201, 6.183], [8.739, 3.222, 13.149], [3.952, 9.093, 5.784], [8.498, 0.754, 14.406], [4.401, 7.62, 5.248], [2.312, 8.982, 5.826], [0.42, 6.954, 6.963], [6.266, 6.444, 12.167], [8.428, 6.353, 7.461], [4.333, 3.2, 9.596], [5.656, 6.439, 7.271], [10.193, 10.397, 9.691], [4.059, 3.789, 8.124], [3.041, 1.437, 11.53], [3.367, 1.978, 10.038], [7.245, 3.268, 9.363], [4.502, 2.638, 5.732], [7.608, 0.792, 7.664], [0.862, 3.185, 7.66], [8.03, 2.126, 8.535], [6.951, 7.495, 11.156], [10.127, 9.721, 12.231], [0.749, 4.908, 10.079], [9.959, 5.845, 7.702], [2.048, 3.235, 6.56], [8.483, 7.782, 11.646], [10.395, 0.1, 8.097], [6.898, 6.982, 9.596], [1.39, 3.783, 9.087], [3.802, 5.15, 5.928], [4.214, 9.586, 9.65], [3.319, 8.125, 11.711], [8.996, 0.065, 7.235], [0.341, 1.999, 14.115], [3.957, 4.257, 12.306], [0.916, 9.347, 7.836], [9.28, 3.23, 11.637], [5.832, 2.604, 9.763], [2.964, 5.496, 12.773], [6.688, 1.162, 6.348], [0.082, 4.185, 11.371], [2.917, 7.122, 7.444], [5.948, 8.807, 11.371], [0.924, 1.882, 20.606], [8.881, 10.634, 17.526], [-0.216, 7.201, 19.681], [6.202, 1.122, 24.795], [8.172, 1.744, 18.756], [9.373, 5.363, 17.768], [8.132, 6.898, 23.154], [8.428, 3.408, 20.056], [1.947, 8.05, 18.278], [9.396, 4.858, 22.413], [8.651, 8.58, 21.034], [9.033, 9.744, 15.77], [-0.142, 3.95, 16.77], [4.66, 10.37, 16.412], [1.59, 2.518, 18.882], [4.676, 7.483, 20.054], [-0.498, 3.277, 21.365], [4.73, 6.698, 23.664], [9.567, 8.097, 16.913], [5.021, 3.202, 21.91], [5.856, 9.208, 20.928], [3.043, 10.29, 23.622], [6.042, 9.272, 17.515], [9.708, 6.802, 21.724], [7.069, 8.476, 22.448], [3.314, 0.809, 20.776], [5.242, 6.56, 14.753], [6.358, 11.075, 18.48], [6.114, 5.7, 24.638], [6.812, 3.362, 18.014], [-0.166, 8.399, 22.918], [4.962, 10.741, 23.604], [1.305, 6.206, 18.935], [3.418, 3.616, 20.306], [6.876, 3.565, 22.705], [5.456, 6.991, 21.824], [4.851, 7.556, 17.47], [2.85, 8.594, 21.037], [1.454, 3.361, 22.539], [1.155, 2.299, 16.534], [2.206, 1.433, 22.367], [5.528, 8.769, 23.774], [7.178, 6.068, 16.942], [9.214, 8.935, 19.014], [3.042, 6.206, 19.962], [5.848, 1.154, 21.987], [4.088, 4.985, 22.641], [8.099, 6.113, 20.557], [2.976, 7.43, 24.166], [2.32, 4.925, 21.649], [-0.074, 5.42, 15.383], [8.858, 6.512, 15.778], [8.011, 10.156, 23.066], [9.355, 1.69, 22.51], [10.115, 2.584, 18.395], [8.367, 3.285, 24.744], [7.339, 8.357, 18.682], [1.303, 6.524, 22.132], [3.923, 2.176, 23.191], [7.733, 5.144, 19.019], [3.652, 2.4, 17.737], [7.644, 1.814, 23.625], [5.658, 2.552, 20.082], [9.67, 10.224, 21.842], [7.768, 4.941, 23.839], [8.672, 10.924, 20.1], [0.782, 4.576, 20.213], [5.643, 5.576, 19.362], [1.926, 8.557, 22.922], [0.921, 10.488, 22.67], [5.206, 10.94, 20.177], [4.853, 3.826, 18.725], [2.236, 9.424, 19.455], [2.184, 6.804, 11.882], [5.499, 6.266, 16.506], [4.022, 0.178, 11.938], [2.162, 10.909, 18.186], [2.088, 8.195, 15.82], [8.913, 2.938, 15.737], [6.297, 2.863, 15.694], [4.199, 9.387, 19.054], [0.524, 9.73, 19.947], [3.313, 2.739, 12.511], [5.912, 10.445, 14.076], [3.369, 0.867, 16.904], [2.784, 4.242, 15.325], [0.51, 10.283, 15.523], [1.618, 4.512, 17.77], [4.661, 4.775, 16.832], [7.093, 9.076, 15.834]]}, "run_times": ["melt and quench of 2 cells with the learned potential PET-MAD, 64 runs (162 atoms): 2,270 to 5,699 s each on 4 vCPUs (AMD EPYC, Intel Xeon).", "r²SCAN relaxation, 128 runs (162 atoms): 89 to 699 s each on 16 vCPUs (AMD EPYC, Intel Xeon).", "HSE06 single point, 4 runs (162 atoms): 408 to 1,136 s each on 16 vCPUs (AMD EPYC, Intel Xeon)."]}